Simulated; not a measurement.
{"formula": "Sr2Pt4InAl3", "space_group": "P-4m2", "property": "Bader charges", "method": {"name": "r²SCAN, with Bader's analysis of the density", "program": "our DFT code", "known_error": "In our tests on over 100 crystals, our DFT code's and VASP's mean charges of an element differed by 0.01 e in the median, and by about 0.3 e at most, in perchlorates, where our DFT code's match a calculation with all the electrons."}, "notes": ["Sites are numbered by element in the order of the structure's list, and are given only where an element's atoms differ by 0.05 e or more.", "A Bader charge is not an oxidation state: in a salt it's usually smaller, and in an alloy it also counts how the atoms share the space.", "Our own script averages the atoms' charges, and gives any maximum of the density on a bond between two like atoms of a non-metal or metalloid to those atoms.", "Electrons between the atoms, as in an electride, count as an atom's unless the density has a maximum there.", "The values leave out spin–orbit coupling."], "structure": {"cell": {"a": 4.482, "c": 10.235}, "sites": [["Sr", "2g", 0, 0.5, 0.2391], ["Pt", "1a", 0, 0, 0], ["Pt", "1b", 0.5, 0.5, 0], ["Pt", "2g", 0, 0.5, 0.6415], ["In", "1c", 0.5, 0.5, 0.5], ["Al", "1d", 0, 0, 0.5], ["Al", "2g", 0, 0.5, 0.8859]], "relaxed_in": "r²SCAN", "starting_structure": "a calculated one from the Alexandria database"}, "values": {"mean_charges_e": {"Sr": 1.43, "Pt": -2.17, "In": 0.48, "Al": 1.77}, "charges_of_unlike_sites_e": {"Pt1": -1.97, "Pt2": -1.97, "Pt3": -2.36, "Al1": 1.51, "Al2": 1.91}, "mean_basin_volumes_Å3": {"Sr": 17.9, "Pt": 31.5, "In": 19.3, "Al": 8.2}}, "ground_state": {"method": "r²SCAN", "program": "our DFT code", "energy_above_hull_meV_per_atom": 33, "magnetic_order": "none"}, "run_times": {"this_property": ["Our DFT code, r²SCAN single point with Bader charges (10 atoms, 432 k-points): 37 s on 4 vCPUs (AMD EPYC)."]}}